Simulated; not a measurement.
{"formula": "Hg2OCl", "space_group": "C2/c", "property": "effective masses", "method": {"name": "r²SCAN without spin–orbit coupling or phonons, as the bare bands' conductivity masses, averaged over each edge's carriers at 300 K", "program": "The DFT code and BoltzTraP2 26.3.1", "known_error": "In our tests against HSE06 with spin–orbit coupling, r²SCAN's mean masses were 8% off for the electrons of 12 semiconductors and 13% off for the holes of nine, which were mostly too light."}, "notes": ["A carrier's mass is the harmonic mean over directions.", "The distance to the next band is the least at one k-point, among the states within 0.1 eV of the edge.", "Coordinates of k are in the reciprocal axes of the conventional cell.", "The remaining notes are on the crystal's structure and ground state.", "The gap in r²SCAN is typically 20 to 30% too narrow, by our tests."], "caution": "The crystal's structure or ground state is in some doubt; see the notes after the results.", "structure": {"cell": {"a": 12.034, "b": 5.957, "c": 9.612, "beta": 105.44}, "sites": [["Hg", "4c", 0.25, 0.25, 0], ["Hg", "4e", 0, 0.5907, 0.25], ["Hg", "8f", 0.0493, 0.1928, 0.3956], ["O", "8f", 0.0792, 0.1769, 0.9385], ["Cl", "8f", 0.1924, 0.2882, 0.6435]], "relaxed_in": "r²SCAN", "starting_structure": "a measured one from the Crystallography Open Database"}, "values": {"electron_mass_mₑ": 0.8, "electron_masses_by_direction_mₑ": {"along b": 0.4, "at 9° from c": 1.2, "at 9° from the normal to the bc plane": 2.2}, "electron_density_of_states_mass_mₑ": 2.5, "effective_density_of_conduction_states_at_300_K_per_cm3": 1e+20, "conduction_bottom_at": "zone-boundary point k = (0.5, 0.5, 0)", "distance_to_the_next_conduction_band_eV": 0.14, "hole_mass_mₑ": 1.3, "hole_masses_by_direction_mₑ": {"along b": 0.98, "at 9° from [10−1]": 1.2, "at 23° from [101]": 2.8}, "hole_density_of_states_mass_mₑ": 2.3, "effective_density_of_valence_states_at_300_K_per_cm3": 8.5e+19, "valence_top_at": "near k = (0, 0.6, 0)", "distance_to_the_next_valence_band_eV": 0.19}, "ground_state": {"method": "r²SCAN", "program": "dft", "energy_above_hull_meV_per_atom": 4, "magnetic_order": "none"}, "notes_on_the_results": {"notes": ["The remaining notes are on the crystal's structure and ground state.", "Only estimates put some other structures of this formula higher, so one may still be lower. They rest partly on a stored DFT result in the DFT code's r²SCAN+rVV10, shifted by a fit to the scale of the DFT code's r²SCAN, and partly on a structure that a learned potential relaxed, and DFT didn't."]}, "run_times": {"this_property": ["r²SCAN single point with band energies, 6 runs (16 atoms, 30 k-points): from 8 s (bands at 57 k-points) to 28 s (bands at 274 k-points) on 16 vCPUs (AMD EPYC), summing to 2.1 min.", "r²SCAN single point with band energies (16 atoms, 30 k-points, bands at 1 k-point): 12 s on 4 vCPUs (AMD EPYC).", "BoltzTraP2, band interpolation and Boltzmann transport (16 atoms, 5 bands, 659 irreducible k-points): 28 s on 4 vCPUs (Intel Xeon).", "Together these used 36 vCPU-minutes."]}}